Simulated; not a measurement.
{"formula": "HfPdZn2", "space_group": "F-43m", "property": "optical response and colour of a metal", "method": {"name": "r²SCAN", "program": "dft", "known_error": "In our tests on 21 metals, its reflectance near 633 nm missed the measured one by 4 percentage points in the median, but by 19 to 28 in copper, TiN and AuAl₂, and in an earlier test by 38 in VN."}, "notes": ["The spectrum is that of independent particles, without local fields or spin–orbit coupling. The free electrons' damping isn't calculated, but taken as 0.1 eV. The transitions between bands are smeared by 0.1 eV, and their lifetimes, which would smooth peaks and dips, are left out.", "A reflectance is a flat surface's at normal incidence, and the colour is that of its mirror reflection in daylight. They and ε are means over polarisations. The film is free-standing and has that mean ε, and the sunlight is AM1.5G. The sphere is far smaller than the wavelength, and a value for a range is a mean over photon energy. The dip is the lowest clear local minimum from 390 to 750 nm, and its place is only rough.", "The lowest plasmon is taken as the first energy at which ε₁ rises through zero with an ε₂ under 2, or under 5 if that zero is sharp. The strongest peak of energy loss can lie far higher. Over 8 eV ε₁ often grazes zero, so the plasmon can be many eV wide, and another zero could have counted. Its energy hasn't been tested against measurement."], "values": {"unscreened_plasma_energy_of_free_electrons_eV": 4.25, "lowest_plasmon_eV": 13.94, "interband_onset_eV": 0.49, "reflectance_percent": {"450 nm": 38, "550 nm": 42, "633 nm": 59, "650 nm": 62}, "permittivity_at_633_nm": {"ε1": -6.4, "ε2": 13}, "dip_in_reflectance": {"wavelength_nm": 420, "reflectance_percent": 37}, "interband_ε2": {"0.5 eV": 1.4, "0.75 eV": 33, "1 eV": 43, "1.25 eV": 35, "1.5 eV": 30, "2 eV": 12, "3 eV": 10, "5 eV": 13}, "plasmonic_quality_−ε1/ε2_at_633_nm": 0.48, "colour_CIELAB": {"L*": 73, "a*": 10, "b*": 8, "C*": 13}, "sunlight_absorbed_by_an_opaque_piece_percent": 45, "daylight_through_a_10_nm_film_percent": 39, "absorption_of_a_small_sphere_in_water_um2_per_um3": {"400 to 700 nm": 18, "700 to 1350 nm": 4.3}, "mean_interband_ε2_from_800_to_2500_nm": 31}, "structure": {"cell": {"a": 6.32}, "sites": [["Hf", "4a", 0, 0, 0], ["Pd", "4c", 0.25, 0.25, 0.25], ["Zn", "4b", 0.5, 0.5, 0.5], ["Zn", "4d", 0.75, 0.75, 0.75]], "relaxed_in": "r²SCAN", "starting_structure": "a calculated one from the Open Quantum Materials Database"}, "ground_state": {"method": "r²SCAN", "program": "dft", "energy_above_hull_meV_per_atom": 42, "magnetic_order": "none"}, "notes_on_the_results": {"notes": ["The mean ε₁ first rises through zero at 0.57 eV, but with an ε₂ of 15 that is too damped to count as a plasmon. The lowest zero that is sharp, or has little loss, is the plasmon at 13.94 eV.", "Up to 8 eV, the mean ε₂ of the transitions between bands has local peaks of 44 at 1.0 eV, 16 at 4.1 eV and 13 at 5.7 eV. It first reaches 1 at 0.49 eV. A clear window, in which it stays under 1 just above the plasmon, is looked for only where the plasmon lies under 5 eV.", "Between 0.5 and 5 eV, a small sphere of it in water absorbs with its most prominent peak at 4.51 eV, where its cross-section for each volume is 44 μm² per μm³ and ε is −0.56 + 10i. The sphere's plasmon needs ε₁ near −3.5 and a small ε₂."]}, "run_times": {"this_property": ["r²SCAN single point with independent-particle optics (4 atoms, 1,024 k-points, 65 bands, k·p interpolation between the k-points): 25 s on 4 vCPUs (AMD EPYC)."]}}